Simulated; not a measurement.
{"formula": "TaSe2", "space_group": "R3m", "property": "phonon spectrum", "method": {"name": "harmonic phonons by finite displacements in r²SCAN+rVV10", "program": "The DFT code for the forces and phonopy 4.13 for the interpolation, with our own scripts for the force constants and sums", "known_error": "In our tests of r²SCAN on magnetic insulators, mostly with a U, the highest optical frequency at Γ, without any longitudinal shift, was typically 1% from the measured one and at worst 35% (17 crystals), and the entropy, which lacks the spins' part, up to 22% too low (4)."}, "notes": ["The force constants are from frozen waves at 6 distinct wavevectors, on a superlattice that is at least 6 Å across. The softest waves were calculated again with more k-points.", "In its magnetic state the force constants repeat in a cell 2 times the primitive one, in which modes are counted.", "The band gap in r²SCAN+rVV10 is too small for Born charges, so the LO–TO splitting is left out near Γ, and the top of each band of modes may be too low. So may the highest frequency, and any gap between the bands may be too wide or not be real.", "The modes are counted in a larger cell than the crystal's primitive one, and each wave holds several of the crystal's own. So Γ, the zone's boundary and a wave that doubles the cell are here the larger cell's, and no frequency counts as the crystal's value at one of those.", "The sums over the modes are given whether or not the crystal survives to each temperature, and leave out anharmonicity, thermal expansion and the spins' part.", "Its gap is so narrow that its electrons were smeared as a metal's are.", "An instability between the calculated wavevectors could be missed, as could a weak one to a uniform strain.", "The Debye temperature is that of a Debye spectrum with the same mean frequency, and can lie far from the usual one, which rests on the sound waves.", "Wavevectors q are in the reciprocal axes of the conventional cell.", "The values leave out spin–orbit coupling.", "The remaining notes are on the crystal's structure and ground state.", "The ground state's two gaps alone don't show whether spin–orbit coupling has inverted the bands.", "The magnetic orders were compared without spin–orbit coupling, which is strong on Ta, and can change which is lowest.", "r²SCAN+rVV10 can choose the wrong magnetic order, or give one to a crystal that really has none."], "caution": "Some of these results are doubtful; see the notes after them.", "values": {"has_imaginary_modes": false, "highest_frequency_cm-1": 269, "dispersion_in_the_larger_cell_cm-1": {"(ζ, 0, 0)": {"ζ = 0": [0, 0, 0, 89, 94, 119, 139, 141, 170, 184, 190, 208, 211, 212, 220, 240, 247, 259], "ζ = 3/8*": [27, 33, 52, 79, 87, 112, 145, 152, 167, 183, 190, 199, 201, 205, 221, 241, 246, 255], "ζ = 3/4*": [51, 54, 65, 67, 86, 91, 155, 159, 175, 179, 184, 191, 194, 196, 234, 239, 242, 245], "ζ = 9/8*": [32, 38, 52, 79, 89, 109, 143, 153, 165, 183, 195, 200, 202, 206, 222, 238, 243, 260], "ζ = 3/2": [20, 20, 39, 92, 96, 117, 136, 138, 168, 184, 193, 207, 211, 213, 221, 234, 245, 269]}, "(ζ, ζ, 0)": {"ζ = 0": [0, 0, 0, 89, 94, 119, 139, 141, 170, 184, 190, 208, 211, 212, 220, 240, 247, 259], "ζ = 1/6*": [60, 62, 76, 80, 90, 97, 160, 163, 179, 182, 185, 190, 194, 196, 228, 233, 243, 246], "ζ = 1/4*": [56, 66, 86, 94, 105, 111, 152, 175, 177, 186, 188, 196, 200, 202, 214, 237, 243, 246], "ζ = 1/3*": [62, 79, 95, 109, 113, 123, 160, 178, 181, 191, 195, 198, 202, 203, 204, 228, 244, 244], "ζ = 1/2": [90, 91, 94, 94, 99, 106, 166, 168, 184, 188, 191, 192, 206, 208, 219, 220, 241, 246]}, "(0, 0, ζ)": {"ζ = 0": [0, 0, 0, 89, 94, 119, 139, 141, 170, 184, 190, 208, 211, 212, 220, 240, 247, 259], "ζ = 3/8*": [7, 8, 15, 89, 94, 119, 138, 141, 170, 184, 190, 208, 211, 212, 220, 239, 247, 261], "ζ = 3/4*": [14, 14, 27, 90, 95, 118, 137, 140, 169, 184, 192, 207, 211, 213, 220, 236, 246, 265], "ζ = 9/8*": [18, 18, 36, 92, 96, 117, 136, 139, 168, 184, 192, 207, 211, 213, 220, 235, 245, 268], "ζ = 3/2": [20, 20, 39, 92, 96, 117, 136, 138, 168, 184, 193, 207, 211, 213, 221, 234, 245, 269]}}, "density_of_states": {"bin_width_cm-1": 20, "percent_of_modes": [0, 2, 4, 5, 12, 9, 1, 4, 9, 22, 15, 5, 12, 0]}, "mean_frequency_cm-1": 163, "mean_frequency_by_element_cm-1": {"Ta": 132, "Se": 178}, "debye_temperature_of_the_mean_frequency_K": 312, "widest_gap_cm-1": 13, "branch_groups": [{"branches": 6, "range_cm-1": [0, 123], "kinetic_energy_percent": {"Ta": 64, "Se": 36}}, {"branches": 12, "range_cm-1": [136, 269], "kinetic_energy_percent": {"Se": 82, "Ta": 18}}], "zero_point_energy_meV_per_atom": 30.2, "vibrational_free_energy_meV_per_atom": {"50 K": 30, "100 K": 26, "200 K": 6, "298 K": -24, "600 K": -161, "1000 K": -401}, "vibrational_entropy_J_per_K_mol_atoms": {"50 K": 3.7, "100 K": 11.7, "200 K": 25.1, "298 K": 34.2, "600 K": 51.1, "1000 K": 63.8}, "isochoric_heat_capacity_J_per_K_mol_atoms": {"50 K": 7.1, "100 K": 16.0, "200 K": 22.0, "298 K": 23.5, "600 K": 24.6, "1000 K": 24.8}, "isochoric_specific_heat_at_298_K_J_per_g_K": 0.208, "mean_on_site_force_constant_N_per_m": {"Ta": 234, "Se": 160}, "rms_displacement_along_one_axis_at_298_K_Å": {"Ta": 0.081, "Se": 0.084}, "rms_displacement_along_one_axis_at_0_K_Å": {"Ta": 0.031, "Se": 0.038}, "rms_displacement_by_axis_at_298_K_Å": {"Ta": {"c": 0.093, "perpendicular to c": 0.073}, "Se": {"c": 0.09, "perpendicular to c": 0.082}}}, "measured": ["Measured on TaSe2 (1T, commensurate CDW (star-of-David), triclinic AC stacking, P-1): Debye temperature 206 K (single crystal, calorimetric, specific heat)."], "structure": {"cell": {"a": 3.452, "c": 19.481}, "sites": [["Ta", "3a", 0, 0, 0], ["Se", "3a", 0, 0, 0.2479], ["Se", "3a", 0, 0, 0.419]], "relaxed_in": "r²SCAN+rVV10", "starting_structure": "a calculated one from the Materials Project"}, "ground_state": {"method": "r²SCAN+rVV10", "program": "dft", "energy_above_hull_meV_per_atom": 0, "magnetic_order": "antiferromagnetic"}, "notes_on_the_results": {"notes": ["At Γ the 15 optical modes run from 89 to 259 cm⁻¹.", "On the zone's boundary, where a wave doubles the cell, the lowest mode at the softest points is 20 cm⁻¹ at q = (0, 0, 3/2), 51 cm⁻¹ at q = (1/4, 0, 1/4), 54 cm⁻¹ at q = (0, 1/4, 5/4) and 87 cm⁻¹ at q = (1/4, 1/4, 3/4). The softest has 54% of its kinetic energy on Ta and 46% on Se, and moves the atoms mostly perpendicular to c.", "The displacements are rough, since they rest on long waves that slide layers, chains or molecules past one another.", "The forces are those of its calculated antiferromagnetic order at 0 K.", "The dispersion's lines are in the reciprocal axes of the conventional cell, and run from Γ up to the wave that doubles the cell in which modes are counted, so each point also has the modes that are folded onto it. A point with * is interpolated, which is least sure for the lowest branches, and can make a real mode imaginary. On a superlattice under 10 Å across, a low mode with * can be off by half or more, as one was in our test of HfVGe. The moments make some equivalent directions unlike. Each line is only one of those, and its indices don't say which. Without the LO–TO splitting, its longitudinal modes may be too low at ζ = 0, and any interpolated point is less sure.", "The remaining notes are on the crystal's structure and ground state.", "In its magnetic order, a distortion shifts atoms by up to 0.01 Å, which is averaged out in the structure that is given.", "Calculated moments can open a gap as narrow as this crystal's in one that is really a metal, as r²SCAN's do in TaSe₂, though a real gap may also be wider."]}, "run_times": {"this_property": ["r²SCAN+rVV10 single point, 98 runs (spin-polarised): from 1.8 min (12 atoms, 768 k-points) to 21 min (24 atoms, 180 k-points) on 16 vCPUs, summing to 15 h.", "r²SCAN+rVV10 single point, 12 runs (24 atoms, 384 k-points, spin-polarised): 4.9 to 12 min each on 32 vCPUs, summing to 89 min.", "phonopy, phonon spectrum and thermal properties from given force constants (6 atoms): 2 s on 4 vCPUs (Intel Xeon).", "phonopy, phonon density of states from given force constants (6 atoms): 1 s on 4 vCPUs (Intel Xeon).", "phonopy, phonon dispersion from given force constants (6 atoms): 1 s on 4 vCPUs (Intel Xeon).", "Together these used 282 vCPU-hours."]}}